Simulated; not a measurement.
{"formula": "Li3VO4·8H2O", "space_group": "Pc", "property": "electric field gradients and quadrupole couplings", "method": {"name": "r²SCAN+rVV10", "program": "dft", "known_error": "In our tests on 74 crystals, 83 quadrupole couplings of various elements lay typically 10% from the measured ones, and within 25% four times in five, though small ones can be far off."}, "notes": ["The gradients are for atoms at rest. Vzz is the tensor's principal value of largest size. A coupling is the size of eQVzz/h, for the isotope's tabulated quadrupole moment Q (Stone, IAEA, INDC(NDS)-0833, 2021). A site's number counts its element's sites in the structure's order.", "Our tests had no ²H. Where water or a CH₃, NH₃ or NH₄ group turns, a measured coupling is an average, and can be far smaller.", "The remaining notes are on the crystal's structure and ground state.", "In a chromate or an alkali metal's vanadate, the gap in r²SCAN+rVV10 can be too wide, as four were by 15 to 23% in our tests."], "caution": "Some of these results are doubtful; see the notes after them.", "values": {"sites": {"Li1": {"Vzz_1e21_V_per_m2": -0.033, "asymmetry": 0.34, "isotope": "7Li", "quadrupole_coupling_size_MHz": 0.032, "highest_NQR_line_MHz": 0.016}, "Li2": {"Vzz_1e21_V_per_m2": 0.083, "asymmetry": 0.84, "isotope": "7Li", "quadrupole_coupling_size_MHz": 0.08, "highest_NQR_line_MHz": 0.045}, "Li3": {"Vzz_1e21_V_per_m2": -0.051, "asymmetry": 0.49, "isotope": "7Li", "quadrupole_coupling_size_MHz": 0.049, "highest_NQR_line_MHz": 0.025}, "V": {"Vzz_1e21_V_per_m2": 0.86, "asymmetry": 0.7, "Vzz_axis": "at 59° to its shortest bond (to O)", "isotope": "51V", "quadrupole_coupling_size_MHz": 1.08, "highest_NQR_line_MHz": 0.219}, "O1": {"Vzz_1e21_V_per_m2": 1.52, "asymmetry": 0.29, "isotope": "17O", "quadrupole_coupling_size_MHz": 0.939, "highest_NQR_line_MHz": 0.277}, "O2": {"Vzz_1e21_V_per_m2": -11.3, "asymmetry": 0.86, "isotope": "17O", "quadrupole_coupling_size_MHz": 7.0, "highest_NQR_line_MHz": 1.9}, "O3": {"Vzz_1e21_V_per_m2": -11.8, "asymmetry": 0.87, "isotope": "17O", "quadrupole_coupling_size_MHz": 7.28, "highest_NQR_line_MHz": 1.97}, "O4": {"Vzz_1e21_V_per_m2": -12.2, "asymmetry": 0.89, "isotope": "17O", "quadrupole_coupling_size_MHz": 7.58, "highest_NQR_line_MHz": 2.04}, "O5": {"Vzz_1e21_V_per_m2": -12.3, "asymmetry": 0.86, "isotope": "17O", "quadrupole_coupling_size_MHz": 7.63, "highest_NQR_line_MHz": 2.07}, "O6": {"Vzz_1e21_V_per_m2": -12.2, "asymmetry": 0.79, "isotope": "17O", "quadrupole_coupling_size_MHz": 7.53, "highest_NQR_line_MHz": 2.06}, "O7": {"Vzz_1e21_V_per_m2": -13.2, "asymmetry": 0.81, "isotope": "17O", "quadrupole_coupling_size_MHz": 8.16, "highest_NQR_line_MHz": 2.23}, "O8": {"Vzz_1e21_V_per_m2": 1.69, "asymmetry": 0.43, "isotope": "17O", "quadrupole_coupling_size_MHz": 1.05, "highest_NQR_line_MHz": 0.304}, "O9": {"Vzz_1e21_V_per_m2": 1.88, "asymmetry": 0.55, "isotope": "17O", "quadrupole_coupling_size_MHz": 1.17, "highest_NQR_line_MHz": 0.332}, "O10": {"Vzz_1e21_V_per_m2": -11.7, "asymmetry": 0.85, "isotope": "17O", "quadrupole_coupling_size_MHz": 7.24, "highest_NQR_line_MHz": 1.96}, "O11": {"Vzz_1e21_V_per_m2": 1.45, "asymmetry": 0.71, "isotope": "17O", "quadrupole_coupling_size_MHz": 0.899, "highest_NQR_line_MHz": 0.25}, "O12": {"Vzz_1e21_V_per_m2": -11.4, "asymmetry": 0.91, "isotope": "17O", "quadrupole_coupling_size_MHz": 7.06, "highest_NQR_line_MHz": 1.9}, "H1": {"Vzz_1e21_V_per_m2": 2.79, "asymmetry": 0.11, "isotope": "2H", "quadrupole_coupling_size_MHz": 0.193, "highest_NQR_line_MHz": 0.15}, "H2": {"Vzz_1e21_V_per_m2": 2.81, "asymmetry": 0.13, "isotope": "2H", "quadrupole_coupling_size_MHz": 0.194, "highest_NQR_line_MHz": 0.152}, "H3": {"Vzz_1e21_V_per_m2": 3.02, "asymmetry": 0.12, "isotope": "2H", "quadrupole_coupling_size_MHz": 0.208, "highest_NQR_line_MHz": 0.163}, "H4": {"Vzz_1e21_V_per_m2": 3.42, "asymmetry": 0.1, "isotope": "2H", "quadrupole_coupling_size_MHz": 0.236, "highest_NQR_line_MHz": 0.183}, "H5": {"Vzz_1e21_V_per_m2": 2.96, "asymmetry": 0.13, "isotope": "2H", "quadrupole_coupling_size_MHz": 0.205, "highest_NQR_line_MHz": 0.16}, "H6": {"Vzz_1e21_V_per_m2": 3.08, "asymmetry": 0.13, "isotope": "2H", "quadrupole_coupling_size_MHz": 0.213, "highest_NQR_line_MHz": 0.167}, "H7": {"Vzz_1e21_V_per_m2": 3.41, "asymmetry": 0.1, "isotope": "2H", "quadrupole_coupling_size_MHz": 0.235, "highest_NQR_line_MHz": 0.183}, "H8": {"Vzz_1e21_V_per_m2": 3.09, "asymmetry": 0.12, "isotope": "2H", "quadrupole_coupling_size_MHz": 0.214, "highest_NQR_line_MHz": 0.166}, "H9": {"Vzz_1e21_V_per_m2": 3.04, "asymmetry": 0.13, "isotope": "2H", "quadrupole_coupling_size_MHz": 0.21, "highest_NQR_line_MHz": 0.164}, "H10": {"Vzz_1e21_V_per_m2": 3.44, "asymmetry": 0.13, "isotope": "2H", "quadrupole_coupling_size_MHz": 0.237, "highest_NQR_line_MHz": 0.186}, "H11": {"Vzz_1e21_V_per_m2": 3.22, "asymmetry": 0.14, "isotope": "2H", "quadrupole_coupling_size_MHz": 0.222, "highest_NQR_line_MHz": 0.175}, "H12": {"Vzz_1e21_V_per_m2": 3.09, "asymmetry": 0.11, "isotope": "2H", "quadrupole_coupling_size_MHz": 0.213, "highest_NQR_line_MHz": 0.166}, "H13": {"Vzz_1e21_V_per_m2": 2.86, "asymmetry": 0.13, "isotope": "2H", "quadrupole_coupling_size_MHz": 0.198, "highest_NQR_line_MHz": 0.155}, "H14": {"Vzz_1e21_V_per_m2": 2.9, "asymmetry": 0.12, "isotope": "2H", "quadrupole_coupling_size_MHz": 0.201, "highest_NQR_line_MHz": 0.157}, "H15": {"Vzz_1e21_V_per_m2": 2.96, "asymmetry": 0.11, "isotope": "2H", "quadrupole_coupling_size_MHz": 0.205, "highest_NQR_line_MHz": 0.159}, "H16": {"Vzz_1e21_V_per_m2": 2.74, "asymmetry": 0.13, "isotope": "2H", "quadrupole_coupling_size_MHz": 0.19, "highest_NQR_line_MHz": 0.148}}}, "structure": {"cell": {"a": 7.258, "b": 6.451, "c": 12.794, "beta": 112.44}, "sites": [["Li", "2a", 0, 0.049, 0], ["Li", "2a", 0.3491, 0.1542, 0.245], ["Li", "2a", 0.4805, 0.3559, 0.4433], ["V", "2a", 0.8183, 0.4516, 0.681], ["O", "2a", 0.0376, 0.3172, 0.7367], ["O", "2a", 0.0799, 0.0545, 0.1635], ["O", "2a", 0.1856, 0.1802, 0.9461], ["O", "2a", 0.3153, 0.4299, 0.5246], ["O", "2a", 0.3724, 0.4539, 0.2859], ["O", "2a", 0.4507, 0.0636, 0.4051], ["O", "2a", 0.5297, 0.0683, 0.1801], ["O", "2a", 0.6355, 0.3424, 0.7191], ["O", "2a", 0.7383, 0.4512, 0.5364], ["O", "2a", 0.7519, 0.1989, 0.9327], ["O", "2a", 0.8589, 0.3004, 0.23], ["O", "2a", 0.9631, 0.2372, 0.4522], ["H", "2a", 0.0626, 0.0874, 0.6893], ["H", "2a", 0.1215, 0.2337, 0.8673], ["H", "2a", 0.1885, 0.3539, 0.5071], ["H", "2a", 0.2514, 0.303, 0.9896], ["H", "2a", 0.2505, 0.4593, 0.7644], ["H", "2a", 0.3594, 0.0181, 0.9298], ["H", "2a", 0.4091, 0.39, 0.6002], ["H", "2a", 0.4688, 0.4692, 0.763], ["H", "2a", 0.567, 0.0285, 0.9203], ["H", "2a", 0.5715, 0.0773, 0.6881], ["H", "2a", 0.6517, 0.15, 0.1946], ["H", "2a", 0.7168, 0.2483, 0.8542], ["H", "2a", 0.7455, 0.3255, 0.9757], ["H", "2a", 0.8764, 0.3191, 0.481], ["H", "2a", 0.9185, 0.2645, 0.3699], ["H", "2a", 0.9919, 0.1454, 0.1877]], "relaxed_in": "r²SCAN+rVV10", "starting_structure": "a calculated one from the Materials Project"}, "ground_state": {"method": "r²SCAN+rVV10", "program": "dft", "energy_above_hull_meV_per_atom": 2, "magnetic_order": "none"}, "notes_on_the_results": {"notes": ["By Löwdin's projections, V's d orbitals hold 3.27 electrons, and dxy + dx²−y² − (dxz + dyz)/2 − dz² is +0.02, with z along the axis of Vzz. These counts move charge from anions to cations, so they compare only between sites with like neighbours, and to about 0.03 electron. A positive imbalance makes Vzz more positive, but uneven p orbitals, which aren't counted, often outweigh it.", "Where the asymmetry is near 1, Vzz's sign and axis say little."]}, "run_times": {"this_property": ["r²SCAN+rVV10 single point with electric field gradients (64 atoms, 72 k-points): 54 s on 16 vCPUs (Intel Xeon).", "r²SCAN+rVV10 single point (64 atoms, 72 k-points): 53 s on 16 vCPUs (Intel Xeon).", "Together these used 29 vCPU-minutes."]}}